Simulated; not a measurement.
{"formula": "Sr6Bi3Sb", "space_group": "P2_1/c", "property": "Bader charges", "method": {"name": "r²SCAN+rVV10, with Bader's analysis of the density", "program": "our DFT code", "known_error": "In our tests on over 100 crystals, our DFT code's and VASP's mean charges of an element differed by 0.01 e in the median, and by about 0.3 e at most, in perchlorates, where our DFT code's match a calculation with all the electrons."}, "notes": ["A Bader charge is not an oxidation state: in a salt it's usually smaller, and in an alloy it also counts how the atoms share the space.", "Our own script averages the atoms' charges, and gives any maximum of the density on a bond between two like atoms of a non-metal or metalloid to those atoms.", "The values leave out spin–orbit coupling.", "The remaining notes are on the crystal's structure and ground state.", "The ground state's two gaps alone don't show whether spin–orbit coupling has inverted the bands.", "Without spin–orbit coupling, the gap in r²SCAN+rVV10 of a compound of Pb, Bi or Po can be far wider than the real one, as it is in PbTe and Bi₂Te₃.", "With spin–orbit coupling a gap in r²SCAN+rVV10 is usually too narrow, unless the bands are inverted, so it needn't be nearer the real one than the gap without."], "structure": {"cell": {"a": 8.258, "b": 8.828, "c": 14.233, "beta": 124.95}, "sites": [["Sr", "4e", 0.1137, 0.1832, 0.4311], ["Sr", "4e", 0.2405, 0.6902, 0.4227], ["Sr", "4e", 0.4065, 0.0802, 0.2516], ["Bi", "2a", 0, 0, 0], ["Bi", "4e", 0.2207, 0.0798, 0.7468], ["Sb", "2d", 0.5, 0, 0.5]], "relaxed_in": "r²SCAN+rVV10", "starting_structure": "a calculated one from the Alexandria database"}, "values": {"mean_charges_e": {"Sr": 1.38, "Bi": -2.07, "Sb": -2.1}, "mean_basin_volumes_Å3": {"Sr": 24.7, "Bi": 71.1, "Sb": 63.3}}, "ground_state": {"method": "r²SCAN+rVV10", "program": "our DFT code", "energy_above_hull_meV_per_atom": 89, "magnetic_order": "none"}, "run_times": {"this_property": ["Our DFT code, r²SCAN+rVV10 single point with Bader charges (20 atoms, 54 k-points): 43 s on 16 vCPUs (AMD EPYC)."]}}